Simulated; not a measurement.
{"formula": "CaTiO3", "space_group": "Pnma", "property": "point defect", "of": {"defect": "interstitial O"}, "method": {"name": "r²SCAN supercell at one k-point, searched from several starting structures in PBEsol, relaxed in VASP, given its energies by single points in our DFT code, corrected for its size, and set against HSE06's band edges", "program": "VASP 6.6.1 for the supercells' structures, with our DFT code for their energies, our DFT code for the band edges and the permittivity, and pydefect 0.10.1 for the correction", "known_error": "This sort of defect wasn't checked systematically, but donors' levels deeper than 0.1 eV were 0.4 eV from measured ones on average, and anion vacancies' 0.6 eV; formation energies were 0.5 eV off for Schottky and Frenkel pairs, nearly all in halides, and a like calculation of neutral oxygen vacancies was 0.8 eV off. All those tests but the oxygen vacancies' had VASP's energies for the supercells, and not our DFT code's. The cells weren't relaxed again in our DFT code, which would usually change the energies only slightly. A capture's relaxation and emission peak are more sensitive to that."}, "notes": ["Charges from +2 to −2 were calculated, in a supercell of 80 atoms whose images lie 10.7 Å apart. There, at one mean-value k-point, away from Γ, VASP relaxed 16 defect structures with PBEsol, and then, with r²SCAN, the best at each charge that the defect held. A relaxation stops, often at its first step in the second functional, once it is predicted to gain under 4 meV more in the first or 8 meV in the second, and that gain is counted. One that runs out of steps may have up to 50 meV left. The size correction (after Kumagai and Oba) uses a static permittivity taken as over 200. In our DFT code's perturbation theory with r²SCAN a polar vibration is imaginary, at 34i cm⁻¹, so the crystal has no static permittivity of its own, and that vibration is taken as real and very soft.", "O₂ is taken as no richer than at 1000 K and 1 bar, and all else is at 0 K.", "The remaining notes are on the crystal's structure and ground state.", "The gap in r²SCAN is typically 20 to 30% too narrow, by our tests."], "caution": "Some of these results are doubtful; see the notes after them.", "values": {"host_band_gap_eV": 3.92, "stable_charges": [2, 1, 0, -2], "transition_levels": [{"charges": "+2/+1", "above_valence_band_eV": 0.95, "below_conduction_band_eV": 2.97}, {"charges": "+1/0", "above_valence_band_eV": 1.02, "below_conduction_band_eV": 2.9}, {"charges": "0/-2", "above_valence_band_eV": 2.63, "below_conduction_band_eV": 1.29}], "formation_energy_with_fermi_level_at_valence_band_top_eV": {"+2": 0.79, "+1": 1.75, "0": 2.77, "-1": 5.92, "-2": 8.03}, "formation_energy_with_fermi_level_in_mid_gap_eV": 2.77, "growth_for_these_energies": {"favours_the_defect": "most", "chemical_potentials_from_elements_at_0_K_eV": {"O": -1.1}, "in_equilibrium_with": ["O₂ gas at 1000 K and 1 bar"]}, "opposite_growth": {"chemical_potentials_from_elements_at_0_K_eV": {"O": -5.16}, "in_equilibrium_with": ["solid TiO from the Materials Project", "solid Ca₂TiO₄ (structure by analogy)"], "adds_to_formation_energy_eV": 4.06}, "unpaired_electrons": {"+2": 0, "+1": 1, "0": 0, "-2": 0}, "capture_of_a_carrier": {"charge_before": 1, "captures": "electron", "zero_phonon_line_eV": 2.9, "relaxation_energy_eV": 1.02, "mean_phonon_energy_meV": 64, "huang_rhys_factor": 15.8, "classical_barrier_to_nonradiative_capture_eV": 0.87, "emission_peak_if_radiative_eV": 1.89, "emission_width_at_300_K_eV": 0.66}}, "structure": {"cell": {"a": 5.451, "b": 7.624, "c": 5.362}, "sites": [["Ca", "4c", 0.042, 0.25, 0.4913], ["Ti", "4a", 0, 0, 0], ["O", "4c", 0.481, 0.25, 0.5768], ["O", "8d", 0.21, 0.5403, 0.7094]], "relaxed_in": "r²SCAN", "starting_structure": "a measured one from the Crystallography Open Database"}, "ground_state": {"method": "r²SCAN", "program": "our DFT code", "energy_above_hull_meV_per_atom": 0, "magnetic_order": "none"}, "notes_on_the_results": {"notes": ["By its imaginary polar vibration the perfect crystal would distort at 0 K, and these numbers are for the undistorted form.", "Aligned by the mean electrostatic potential, HSE06's valence-band top lies 0.67 eV below r²SCAN's, and its conduction-band bottom 0.44 eV above r²SCAN's, whose gap is 2.81 eV with the supercell's settings. Unless it is said below, a deep level stays put while those edges move, so its depth changes by that edge's shift.", "The formation energies and levels are from single points in our DFT code with r²SCAN, at the same k-point, on the structures that VASP relaxed: the perfect cell's and the defect's at charges of +2, +1, 0, −1 and −2, and also as the trapped hole distorts it. The elements' energies are our DFT code's too, as the chemical potentials are. The structures, the spins, the orbitals that decide which states count and the relaxation that follows a capture are VASP's. So are r²SCAN's own gap and band edges above.", "The level (0/−2) takes more than one electron at once (negative U), and there the charge −1 lies 0.52 eV higher.", "At a charge of −2, it has 2 Ti at 1.94 Å, 3 O at 2.18 to 2.26 Å and 2 Ca at 2.20 to 2.27 Å, and one O atom has moved 0.8 Å away from it. At a charge of 0, it has 1 O at 1.44 Å. At a charge of +1, with one unpaired electron and 71% of the atoms' spin on three O, it has 1 O at 1.40 Å. At a charge of +2, it has 2 O at 1.50 Å.", "From its element at 0 K, whatever else that would form, it costs 1.10 eV less.", "At a charge of +1 the defect can capture an electron from the conduction-band bottom, which frees 2.90 eV. The atoms then move, and give 1.02 eV to phonons, so the emission peaks at 1.89 eV. Of that relaxation, 0.34 eV is the correction for the cell's size, mostly for the ions' polarisation beyond it. The motion and its forces are only those within the cell. By the forces that set off that motion, the phonons' mean energy is 64 meV, and so the Huang–Rhys factor is 16. That makes the band 0.60 eV wide at half its height in the cold, and 0.66 eV at 300 K. The two states' parabolas cross 0.87 eV up, which is the classical barrier to capture without light. Any error in HSE06's gap passes into these energies. Stiff modes rule the phonons' mean energy, so the Huang–Rhys factor is a lower bound. In our tests in GaN, this method's emission peaks were 0.15 to 0.9 eV too low.", "The charge +1 is stable by only 0.03 eV, which is within this method's error, so it may not be stable at all. Each charge's spin was chosen in PBEsol, at a k-point that splits degenerate levels, so a higher one may be the true one. Only its likeliest places were calculated, so a lower one may have been missed. Only the nearest neighbours are listed, so longer bonds may be left out. In such a compound of Ti, HSE06's gap may be too wide as well as too narrow, and the levels' depths err with it. The edges' error also passes into the formation energies of charged states, and of those with a shallow or localised carrier."]}, "run_times": {"this_property": ["Our DFT code, r²SCAN single point, 8 runs: from 8 s (20 atoms, 36 k-points) to 87 s (80 atoms, 1 k-point) on 4 vCPUs, summing to 5.0 min.", "Our DFT code, HSE06 single point with band energies (20 atoms, 54 k-points, bands at 3 k-points): 67 s on 16 vCPUs (AMD EPYC).", "Our DFT code, r²SCAN single point with band energies, 2 runs (20 atoms, 96 k-points): 12 s (bands at 14 k-points) and 17 s (bands at 4 k-points) on 4 vCPUs.", "Our DFT code, r²SCAN DFPT Γ-point phonons, permittivity and Born charges with their ground state (20 atoms, 72 k-points, further k-points of its own for the field's response): 75 s on 16 vCPUs (AMD EPYC).", "Our DFT code, r²SCAN DFPT Γ-point phonons with their ground state (20 atoms, 280 k-points): 2.1 min on 16 vCPUs (AMD EPYC).", "pydefect, finite-size charge corrections, 28 runs: 1 to 5 s each on 4 vCPUs, summing to 64 s.", "Its runs, timed or not, include those on the perfect crystal, and any on an element, but not those behind its hull of competing phases."]}}